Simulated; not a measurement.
{"formula": "Sr5(BO3)3F", "space_group": "Pnma", "property": "effective masses", "method": {"name": "r²SCAN without spin–orbit coupling or phonons, as the bare bands' conductivity masses, averaged over each edge's carriers at 300 K", "program": "The DFT code and BoltzTraP2 26.3.1", "known_error": "We have no test on bands as narrow as its holes', whose masses depend strongly on the functional, and whose real carriers often hop as small polarons, while in our tests the electrons' masses of 12 semiconductors were 8% off HSE06's."}, "notes": ["A carrier's mass is the harmonic mean over directions.", "The distance to the next band is the least at one k-point, among the states within 0.1 eV of the edge.", "Values are capped at 50 mₑ. A heavier mass is only rough, and the interpolation's noise can make it far too light.", "Coordinates of k are in the reciprocal axes of the conventional cell.", "The remaining notes are on the crystal's structure and ground state.", "The gap in r²SCAN is typically 20 to 30% too narrow, by our tests."], "structure": {"cell": {"a": 7.23, "b": 14.07, "c": 9.818}, "sites": [["Sr", "4c", 0.2111, 0.25, 0.0195], ["Sr", "8d", 0.0288, 0.6126, 0.2532], ["Sr", "8d", 0.2483, 0.6199, 0.8741], ["B", "4c", 0.2179, 0.25, 0.6107], ["B", "8d", 0.1994, 0.0387, 0.0615], ["O", "4c", 0.0563, 0.25, 0.5373], ["O", "4c", 0.2153, 0.25, 0.7518], ["O", "4c", 0.3853, 0.25, 0.5447], ["O", "8d", 0.092, 0.0899, 0.1518], ["O", "8d", 0.219, 0.0449, 0.6041], ["O", "8d", 0.2231, 0.0694, 0.9286], ["F", "4c", 0.3656, 0.25, 0.2358]], "relaxed_in": "r²SCAN", "starting_structure": "a measured one from the Crystallography Open Database"}, "values": {"electron_mass_mₑ": 0.55, "electron_masses_by_direction_mₑ": {"along a": 0.49, "along b": 0.56, "along c": 0.61}, "electron_density_of_states_mass_mₑ": 0.54, "effective_density_of_conduction_states_at_300_K_per_cm3": 1e+19, "conduction_bottom_at": "Γ", "distance_to_the_next_conduction_band_eV": 0.48, "hole_mass_mₑ": 14, "hole_masses_by_direction_mₑ": {"along a": 5.4, "along c": "over 50", "along b": "over 50"}, "hole_density_of_states_mass_mₑ": 13, "effective_density_of_valence_states_at_300_K_per_cm3": 1.2e+21, "valence_top_at": "zone-boundary point k = (0, 0.5, 0)", "distance_to_the_next_valence_band_eV": 0.0}, "ground_state": {"method": "r²SCAN", "program": "dft", "energy_above_hull_meV_per_atom": 3, "magnetic_order": "none"}, "notes_on_the_results": {"notes": ["The valence band comes within 0.02 eV of its top at Γ too.", "Holes, whose edge lies at the zone-boundary point k = (0, 0.5, 0): 5.36 mₑ along a, 61 along c and 150 along b, with a harmonic mean of 14.3. Their band comes within 0.02 eV of that edge at Γ, where the gap counts as direct. Their density-of-states mass, with all bands and valleys, is 13.5 mₑ. Two bands meet at the edge."]}, "run_times": {"this_property": ["r²SCAN single point with band energies, 7 runs (72 atoms, 12 k-points): from 16 s (bands at 1 k-point) to 3.9 min (bands at 320 k-points) on 16 vCPUs (AMD EPYC), summing to 12 min.", "BoltzTraP2, band interpolation and Boltzmann transport (72 atoms, 14 bands, 288 irreducible k-points): 8 s on 4 vCPUs (AMD EPYC).", "Together these used 3.3 vCPU-hours."]}}